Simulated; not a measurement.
{"formula": "Y3MgAlS7", "space_group": "P6_3", "property": "lattice thermal conductivity", "of": {"temperature_K": 600}, "method": {"name": "the phonons' Boltzmann equation with three-phonon, four-phonon and isotope scattering, and wave-like tunnelling between branches, on forces from r²SCAN", "program": "The DFT code, phono3py 4.13 and FourPhonon 1.3, with our own scripts for the force constants", "known_error": "In our test of r²SCAN near 300 K on 7 crystals with such strongly damped phonons, it was typically a factor of 1.4 from the measured value, and mostly too low."}, "notes": ["The crystal is taken as perfectly ordered, and any mixing of its elements on one kind of site, as in a solid solution, would usually lower the conductivity, and greatly if their masses differ widely.", "The conductivity is a mean over directions, for the perfect lattice as it is at 0 K, whether or not that survives to this temperature.", "The force constants were fitted to the forces in 58 randomly displaced supercells, with Born charges found by perturbation theory with r²SCAN.", "The strongest bonds set the cubic forces' share, which says little of a loosely held atom.", "The carriers' medians are weighted by the heat that each mode carries, and that of the free path needn't be the product of the other two. These medians follow whichever modes still carry the heat, so more scattering can raise them.", "Branches are counted from the lowest at each wavevector.", "The phonons' mesh has 225 wavevectors, and a listed mode's share of the heat is that of all its equivalent wavevectors together. The modes nearest Γ also stand for the longer waves that the mesh misses, so their shares, and those of the lowest frequencies, depend on the mesh.", "Tunnelling between branches is in the conductivity, and is left out of the shares of the heat and of the medians.", "An element's sites are numbered in the order in which the structure lists them.", "Wavevectors q are in the reciprocal axes of the conventional cell.", "The remaining notes are on the crystal's structure and ground state.", "The gap in r²SCAN is typically 20 to 30% too narrow, by our tests."], "caution": "Some of these results are doubtful; see the notes after them.", "structure": {"cell": {"a": 9.7, "c": 6.163}, "sites": [["Y", "6c", 0.1521, 0.3811, 0], ["Mg", "2a", 0, 0, 0.3305], ["Al", "2b", "1/3", "2/3", 0.4237], ["S", "2b", "1/3", "2/3", 0.7867], ["S", "6c", 0.0937, 0.5734, 0.2677], ["S", "6c", 0.1054, 0.2428, 0.5907]], "relaxed_in": "r²SCAN", "starting_structure": "a guess, made by putting other elements into another crystal's structure, and relaxing or resizing it with learned potentials"}, "values": {"conductivity_W_per_m_K": 1.1, "conductivity_by_axis_W_per_m_K": {"a": 0.95, "b": 0.95, "c": 1.5}, "isotopically_pure_conductivity_W_per_m_K": 1.1, "conductivity_in_100_nm_grains_W_per_m_K": 0.99, "conductivity_by_axis_within_one_100_nm_grain_W_per_m_K": {"a": 0.84, "b": 0.84, "c": 1.3}, "frequency_below_which_heat_is_carried_in_100_nm_grains_cm-1": {"50%": 48, "90%": 190}, "percent_of_heat_by_the_lowest_three_branches_in_100_nm_grains": 73, "lattice_thermal_diffusivity_mm2_per_s": 0.59, "isochoric_heat_capacity_MJ_per_m3_K": 1.92, "heat_carriers": {"median_free_path_nm": 14, "median_speed_km_per_s": 2.9, "median_lifetime_ps": 4.3, "percent_of_heat_capacity_that_carries_half_the_heat": 0.48}, "frequency_below_which_heat_is_carried_cm-1": {"50%": 45, "90%": 148}, "percent_of_heat_by_frequency_cm-1": {"0 to 50": 58, "50 to 100": 27, "100 to 150": 5, "150 to 200": 2, "200 to 250": 2, "250 to 300": 2, "over 300": 3}, "percent_of_heat_by_branch": {"1": 31, "2": 27, "3": 21, "4": 3, "5": 1, "6": 1, "7 to 72": 18}, "modes_that_carry_the_most_heat": [{"branch": 1, "at": "q = (1/5, 0, 1/9)", "equivalent_wavevectors": 12, "frequency_cm-1": 31, "speed_km_per_s": 2.9, "lifetime_ps": 12, "percent_of_heat": 8.7}, {"branch": 3, "at": "q = (0, 0, 1/9)", "equivalent_wavevectors": 2, "frequency_cm-1": 34, "speed_km_per_s": 5.6, "lifetime_ps": 17, "percent_of_heat": 7.2}, {"branch": 3, "at": "q = (1/5, 0, 1/9)", "equivalent_wavevectors": 12, "frequency_cm-1": 54, "speed_km_per_s": 4.6, "lifetime_ps": 3.3, "percent_of_heat": 6.2}, {"branch": 2, "at": "q = (1/5, 0, 0)", "equivalent_wavevectors": 6, "frequency_cm-1": 27, "speed_km_per_s": 3.4, "lifetime_ps": 10.0, "percent_of_heat": 6.2}, {"branch": 2, "at": "q = (1/5, 0, 1/9)", "equivalent_wavevectors": 12, "frequency_cm-1": 33, "speed_km_per_s": 3.1, "lifetime_ps": 7.1, "percent_of_heat": 5.9}, {"branch": 1, "at": "q = (1/5, 0, 0)", "equivalent_wavevectors": 6, "frequency_cm-1": 26, "speed_km_per_s": 3.1, "lifetime_ps": 10, "percent_of_heat": 5.6}, {"branch": 3, "at": "q = (1/5, 0, 0)", "equivalent_wavevectors": 6, "frequency_cm-1": 42, "speed_km_per_s": 4.7, "lifetime_ps": 4.3, "percent_of_heat": 5.2}, {"branch": 1, "at": "q = (1/5, 0, 2/9)", "equivalent_wavevectors": 12, "frequency_cm-1": 45, "speed_km_per_s": 2.9, "lifetime_ps": 5.9, "percent_of_heat": 3.4}], "heat_capacity_weighted_anharmonic_linewidth_percent_of_frequency": 4.2, "cubic_forces_at_classical_thermal_displacements_percent_of_harmonic": 24, "four_phonon_percent_of_heat_carrying_phonons_scattering": 9, "tunnelling_percent_of_conductivity": 31}, "ground_state": {"method": "r²SCAN", "program": "dft", "energy_above_hull_meV_per_atom": 18, "magnetic_order": "none"}, "notes_on_the_results": {"notes": ["The conductivity would be 7% higher without four-phonon scattering, and unchanged in the relaxation-time approximation.", "Our own correction for the longest sound waves, which phono3py's mesh samples poorly, gives 13% of the conductivity.", "The grains' walls are taken to scatter every phonon. The conductivity in grains includes 0.35 W/(m K) of tunnelling, which was calculated again with the walls' scattering added to the modes' widths. The values by axis within one grain include tunnelling.", "Tunnelling isn't calculated again for the mean values without four-phonon scattering and with one isotope of each element, but is held at 0.35 W/(m K).", "By the fitted force constants, the lowest optical mode at Γ is 64 cm⁻¹, moving the atoms mostly perpendicular to c, with 83% of its kinetic energy on Y and 17% on S; and the lowest mode of the waves that double the cell, at M, is 54 cm⁻¹, moving the atoms mostly perpendicular to c, with 65% of its kinetic energy on Y and 30% on S (15% on S3 and 14% on S2). A mode can be low because its atoms are heavy, so these shares needn't show which atom is held most loosely.", "At 600 K its phonons are strongly damped. Heat then also shifts their frequencies, which is left out, and can change the value by a third or more.", "A separate calculation of its harmonic spectrum, by frozen waves, found no imaginary mode at its own wavevectors."]}, "run_times": {"this_property": ["Drawing of randomly displaced supercells: 2 s on 4 vCPUs (AMD EPYC).", "r²SCAN single point, 62 runs: from 9 s (72 atoms, 3 k-points) to 44 s (120 atoms, 9 k-points) on 16 vCPUs (AMD EPYC), summing to 18 min.", "r²SCAN DFPT permittivity and Born charges with their ground state (24 atoms, 36 k-points, further k-points of its own for the field's response): 23 s on 16 vCPUs (AMD EPYC).", "phono3py and FourPhonon, phonon Boltzmann transport with three-phonon scattering and randomly sampled four-phonon processes, after a fit of force constants to given forces (24 atoms, 225 three-phonon q-points): 3.2 min on 16 vCPUs (AMD EPYC).", "Together these used 5.8 vCPU-hours."]}}